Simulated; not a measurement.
{"formula": "La6Sb3TeSe2", "space_group": "C2/m", "property": "Bader charges", "method": {"name": "r²SCAN+rVV10, with Bader's analysis of the density", "program": "our DFT code", "known_error": "In our tests on over 100 crystals, our DFT code's and VASP's mean charges of an element differed by 0.01 e in the median, and by about 0.3 e at most, in perchlorates, where our DFT code's match a calculation with all the electrons."}, "notes": ["A Bader charge is not an oxidation state: in a salt it's usually smaller, and in an alloy it also counts how the atoms share the space.", "Our own script averages the atoms' charges, and gives any maximum of the density on a bond between two like atoms of a non-metal or metalloid to those atoms.", "Electrons between the atoms, as in an electride, count as an atom's unless the density has a maximum there.", "The values leave out spin–orbit coupling."], "values": {"mean_charges_e": {"La": 1.57, "Sb": -1.68, "Te": -1.39, "Se": -1.48}, "mean_basin_volumes_Å3": {"La": 24.3, "Sb": 43.3, "Te": 41.8, "Se": 35.6}}, "structure": {"cell": {"a": 19.587, "b": 4.526, "c": 8.985, "beta": 102.69}, "sites": [["La", "4i", 0.169, 0, 0.0784], ["La", "4i", 0.1698, 0, 0.5918], ["La", "4i", 0.496, 0, 0.2429], ["Sb", "2a", 0, 0, 0], ["Sb", "4i", 0.3357, 0, 0.6675], ["Te", "2c", 0, 0, 0.5], ["Se", "4i", 0.332, 0, 0.1654]], "relaxed_in": "r²SCAN+rVV10", "starting_structure": "a calculated one from the Alexandria database"}, "ground_state": {"method": "r²SCAN+rVV10", "program": "our DFT code", "energy_above_hull_meV_per_atom": 17, "magnetic_order": "none"}, "run_times": {"this_property": ["Our DFT code, r²SCAN+rVV10 single point with Bader charges (12 atoms, 270 k-points): 33 s on 16 vCPUs (AMD EPYC)."]}}